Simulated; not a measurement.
{"formula": "Na2TaCl6", "space_group": "P2_1/c", "property": "Bader charges", "method": {"name": "r²SCAN+rVV10, with Bader's analysis of the density", "program": "our DFT code", "known_error": "In our tests on over 100 crystals, our DFT code's and VASP's mean charges of an element differed by 0.01 e in the median, and by about 0.3 e at most, in perchlorates, where our DFT code's match a calculation with all the electrons."}, "notes": ["A Bader charge is not an oxidation state: in a salt it's usually smaller, and in an alloy it also counts how the atoms share the space.", "Our own script averages the atoms' charges, and gives any maximum of the density on a bond between two like atoms of a non-metal or metalloid to those atoms.", "The values leave out spin–orbit coupling.", "The remaining notes are on the crystal's structure and ground state.", "Without a U, the gap in r²SCAN+rVV10 of a compound with moments on an open d shell can be several times too narrow.", "The magnetic orders were compared without spin–orbit coupling, which is strong on Ta, and can change which is lowest.", "r²SCAN+rVV10 can choose the wrong magnetic order, or give one to a crystal that really has none."], "caution": "The crystal's structure or ground state is in some doubt; see the notes after the results.", "values": {"mean_charges_e": {"Na": 0.89, "Ta": 2.3, "Cl": -0.68}, "mean_basin_volumes_Å3": {"Na": 9.4, "Ta": 12.2, "Cl": 30.2}}, "structure": {"cell": {"a": 6.507, "b": 6.854, "c": 11.131, "beta": 121.18}, "sites": [["Na", "4e", 0.3133, 0.1045, 0.7741], ["Ta", "2a", 0, 0, 0], ["Cl", "4e", 0.0983, 0.034, 0.2404], ["Cl", "4e", 0.2249, 0.7038, 0.0624], ["Cl", "4e", 0.3608, 0.1856, 0.06]], "relaxed_in": "r²SCAN+rVV10", "starting_structure": "a calculated one from the Alexandria database"}, "ground_state": {"method": "r²SCAN+rVV10", "program": "our DFT code", "energy_above_hull_meV_per_atom": 40, "magnetic_order": "ferromagnetic", "kind_of_order_is_decided_in_this_method": false}, "notes_on_the_results": {"notes": ["The remaining notes are on the crystal's structure and ground state.", "The magnetic order is undecided, since the lowest states are too close to rank with confidence.", "The gap depends on the order: in r²SCAN+rVV10 and on the same k-points, another state, with opposed spins and no net moment, has a gap that is 0.10 eV wider."]}, "run_times": {"this_property": ["Our DFT code, r²SCAN+rVV10 single point with Bader charges (18 atoms, 96 k-points, spin-polarised): 59 s on 16 vCPUs (Intel Xeon)."]}}